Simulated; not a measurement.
{"formula": "LaTaRu", "space_group": "P4/nmm", "property": "Mössbauer parameters", "of": {"nucleus": "99Ru"}, "method": {"name": "r²SCAN", "program": "dft", "known_error": "In our tests its isomer shifts missed 11 measured ones by 0.06 mm/s on average, of a range of 1.9."}, "notes": ["The parameters are for atoms at rest. Velocities are for the γ ray of 89.4 keV. The coupling is eQVzz, for the excited level's tabulated quadrupole moment Q of +231 mb (Stone, IAEA, INDC(NDS)-0833, 2021).", "The isomer shift is against Ru metal, from the density at the nucleus by a straight line that is fitted to the measured shifts of 11 sites. Four of those are complex ions, which we calculated in salts of our own choice. We haven't compared this nucleus's calculated couplings with measured ones.", "Spin–orbit coupling is left out, which can move the gradients at and beside Ta. In our tests it moved some heavy elements' by next to nothing, and Bi's in Bi₂Se₃ by over half."], "caution": "Some of these results are doubtful; see the notes after them.", "structure": {"origin_choice": 2, "cell": {"a": 4.516, "c": 6.797}, "sites": [["La", "2c", 0.25, 0.25, 0.3665], ["Ta", "2a", 0.75, 0.25, 0], ["Ru", "2c", 0.25, 0.25, 0.8156]], "relaxed_in": "r²SCAN", "starting_structure": "a calculated one from the Alexandria database"}, "values": {"sites": {"Ru": {"isomer_shift_mm_per_s": 0.32, "quadrupole_coupling_mm_per_s": 0.18, "Vzz_1e21_V_per_m2": 2.35, "asymmetry": 0, "Vzz_axis": "along c"}}}, "ground_state": {"method": "r²SCAN", "program": "dft", "energy_above_hull_meV_per_atom": 112, "magnetic_order": "none"}, "notes_on_the_results": {"notes": ["At Ru, a coarser mesh of k-points changes the quadrupole coupling by 0.01 mm/s.", "By Löwdin's projections, Ru's d orbitals hold 7.40 electrons, and dxy + dx²−y² − (dxz + dyz)/2 − dz² is −0.14, with z along the axis of Vzz. These counts move charge from anions to cations, so they compare only between sites with like neighbours, and to about 0.03 electron. A positive imbalance makes Vzz more positive, but uneven p orbitals, which aren't counted, often outweigh it."]}, "run_times": {"this_property": ["r²SCAN single point with electric field gradients (6 atoms, 2,704 k-points): 7 s on 16 vCPUs (AMD EPYC).", "r²SCAN single point with electric field gradients (6 atoms, 1,372 k-points): 38 s on 4 vCPUs (Intel Xeon).", "r²SCAN single point (6 atoms, 640 k-points): 31 s on 4 vCPUs (Intel Xeon).", "Together these used 6.5 vCPU-minutes."]}}